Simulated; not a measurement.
{"material": "amorphous Hf₆₉Al₃₁ oxide", "family": "amorphous high-κ oxides", "design": {"base": "Hf", "second": "Al", "second_percent": 31, "third": null, "third_percent": 0, "fourth": null, "fourth_percent": 0, "nitrogen": 0}, "nominal_atomic_percent": {"Al": 10.9, "Hf": 24.25, "O": 64.85}, "method": "One cell of this glass, which learned potentials quenched from the melt and DFT then relaxed. One cell's values scatter about the glass's. Springs kept the hot anions from pairing. So fast a quench leaves more disorder than a real glass has, and the composition may really crystallise or unmix. VASP then calculated the cells in r²SCAN+rVV10 at one k-point, without spin. A cell counts as relaxed if no force is over 0.15 eV/Å. A learned potential proposes how the ions follow a strain or a field, and directions in which it slides are pinned. That can leave one cell's modulus a fifth too high. The moduli are Voigt's averages, an upper bound. Neighbours are counted within 1.32 times the cation's usual distance to its three nearest anions, and their means are over the cations. The mean bond length averages each kind of bond's median. The formation energy is from the elements' crystals and molecules, whose runs had their own cutoff and k-meshes, with no correction. The electrons' responses are plain r²SCAN's. The spectrum is of independent electrons on a finer mesh, with the empty bands raised by HSE06's shift. Tauc's line is fitted where α is 30,000 to 200,000 per cm, and no gap is given where it ends well below the cells' lowest transitions. The index is at 633 nm, from ε∞ in a finite field, with that spectrum's dispersion.", "check_against_measurements": {"summary": "Against measurements on dense films and bulk glasses of oxides and oxynitrides, this method's mean error, and its root-mean-square error in a change, were: density 1% low and 5% (45 cases); Young's modulus 18% low and 21% (29 cases); index 1% high and 3% (34 cases); dielectric constant κ 3% low and 37% (76 cases); Tauc gap 13% low and 23% (31 cases, and 1 with no value). Over amorphous materials of all sorts, they were 1% high and 2% for 50 bond lengths, and 1% high and 13% for 53 coordination numbers. No formation energy or thermal conductivity was compared.", "properties": {"density": {"bar": "met", "least_change_taken_as_resolved": "12%"}, "Young's modulus": {"bar": "missed, with an error in a change of 21% (23% among films), against a bar of 11% and 64% for predicting no change", "least_change_taken_as_resolved": "26%"}, "refractive index": {"bar": "missed, with an error in a change of 4.1% among films, against a bar of 3.5% and 19% for predicting no change", "least_change_taken_as_resolved": "7%"}, "dielectric constant κ": {"bar": "missed, with an error in a change of 37% (45% among films), against a bar of 15% and 90% for predicting no change", "least_change_taken_as_resolved": "57%"}, "Tauc gap": {"bar": "missed, with an error in a change of 23%, against a bar of 9% and 39% for predicting no change", "least_change_taken_as_resolved": "26%"}, "mean bond length": {"bar": "missed, with an error in a change of 2.7% among films, against a bar of 2% and 22% for predicting no change", "least_change_taken_as_resolved": "4%"}, "mean coordination number": {"bar": "missed, with an error in a change of 13% (15% among films), against a bar of 10% and 69% for predicting no change", "least_change_taken_as_resolved": "17%"}}}, "atoms_in_the_cell": {"Al": 12, "Hf": 24, "O": 66}, "density_g_per_cm3": 7.718, "youngs_modulus_gpa": 142.609, "mean_coordination": 5.75, "mean_bond_length_angstrom": 2.021, "formation_energy_ev_per_atom": -3.563, "static_dielectric_constant": 14.331, "refractive_index": 1.969, "tauc_gap_ev": 5.676, "bulk_modulus_gpa": 105.847, "shear_modulus_gpa": 55.905, "electronic_dielectric_constant": 3.781, "hse06_gap_between_levels_at_gamma_ev": 5.434, "failures": [], "structure_from_the_learned_potential": {"cubic_cell_side_angstrom": 10.718, "positions_angstrom": {"Al": [[4.855, 8.296, 5.71], [2.273, 5.34, 3.847], [8.78, 4.027, 8.859], [4.079, 7.744, 2.598], [6.442, 9.216, 10.709], [5.846, 2.439, 10.671], [7.142, 6.324, 9.008], [5.263, 4.893, 1.977], [0.651, 4.542, 1.315], [8.245, 8.479, 6.279], [7.785, 3.456, 4.732], [3.597, 10.268, 0.499]], "Hf": [[5.99, 0.359, 5.992], [4.509, 6.994, 10.235], [8.945, 2.298, 1.687], [3.493, 5.81, 6.971], [10.092, 10.345, 3.293], [3.212, 9.405, 8.32], [10.366, 5.617, 6.171], [2.512, 0.594, 5.447], [6.872, 5.746, 6.113], [8.563, 5.96, 1.224], [1.143, 8.016, 1.868], [7.211, 8.59, 3.559], [0.382, 2.652, 4.135], [3.014, 3.662, 10.039], [0.756, 0.716, 0.19], [0.791, 2.872, 7.892], [8.537, 0.727, 8.991], [1.38, 8.099, 5.334], [1.112, 5.992, 9.174], [3.435, 2.287, 2.161], [4.64, 3.396, 4.857], [10.522, 8.973, 8.128], [6.137, 2.904, 7.815], [6.325, 0.618, 2.269]], "O": [[10.243, 4.92, 8.093], [1.033, 4.278, 3.106], [3.922, 4.405, 3.094], [9.522, 2.479, 8.207], [3.273, 7.475, 8.6], [7.315, 2.75, 9.541], [3.06, 4.721, 5.336], [9.02, 2.668, 3.812], [8.377, 5.44, 9.971], [0.423, 3.63, 5.908], [6.77, 2.376, 5.711], [0.224, 9.744, 1.347], [0.621, 4.402, 10.231], [10.09, 7.83, 6.345], [8.729, 9.736, 7.613], [7.655, 7.186, 4.954], [8.684, 4.764, 5.492], [2.496, 0.668, 1.435], [1.698, 2.122, 9.624], [0.87, 6.196, 4.719], [0.087, 1.536, 2.26], [7.403, 10.572, 10.333], [6.986, 5.072, 1.841], [0.312, 8.534, 3.576], [5.165, 8.036, 3.944], [4.815, 6.555, 1.5], [2.522, 2.137, 4.04], [4.719, 3.628, 0.775], [6.499, 9.108, 6.109], [10.477, 10.613, 9.244], [8.364, 0.334, 2.402], [4.724, 9.25, 10.013], [1.406, 6.414, 7.18], [7.832, 7.029, 7.522], [2.411, 4.314, 8.178], [1.543, 9.327, 7.134], [4.698, 2.62, 9.21], [4.849, 0.958, 0.752], [8.305, 7.709, 2.152], [6.058, 9.353, 1.731], [9.614, 1.631, 10.683], [6.708, 7.567, 10.23], [0.397, 0.664, 4.717], [6.755, 0.928, 7.772], [0.162, 7.679, 9.546], [4.228, 9.909, 6.625], [0.217, 6.356, 1.328], [6.341, 4.513, 4.421], [2.859, 5.744, 10.393], [2.499, 9.605, 4.512], [2.155, 3.43, 1.149], [5.279, 6.827, 6.64], [6.277, 10.559, 4.076], [3.223, 7.47, 5.758], [5.422, 5.684, 9.147], [2.569, 6.916, 3.034], [9.595, 4.199, 1.54], [1.644, 1.365, 7.029], [5.132, 2.052, 3.262], [2.355, 10.244, 9.885], [6.989, 2.31, 1.337], [3.159, 8.722, 1.389], [5.057, 4.275, 6.724], [4.327, 1.605, 5.91], [8.727, 9.514, 4.603], [7.421, 4.516, 7.757]]}}, "structure_relaxed_by_dft": {"cubic_cell_side_angstrom": 10.681, "positions_angstrom": {"Al": [[4.842, 8.263, 5.692], [2.254, 5.323, 3.836], [8.742, 4.01, 8.84], [4.064, 7.727, 2.594], [6.429, 9.176, 10.658], [5.821, 2.441, 10.641], [7.105, 6.269, 8.951], [5.258, 4.869, 2.007], [0.648, 4.502, 1.307], [8.224, 8.453, 6.252], [7.744, 3.436, 4.694], [3.583, 10.231, 0.483]], "Hf": [[5.981, 0.354, 5.969], [4.488, 6.97, 10.218], [8.912, 2.28, 1.683], [3.489, 5.795, 6.967], [10.069, 10.303, 3.27], [3.22, 9.371, 8.287], [10.309, 5.619, 6.159], [2.509, 0.566, 5.452], [6.842, 5.721, 6.069], [8.556, 5.948, 1.215], [1.141, 7.988, 1.819], [7.195, 8.568, 3.535], [0.388, 2.632, 4.147], [3.009, 3.659, 10.016], [0.762, 0.725, 0.185], [0.781, 2.889, 7.879], [8.514, 0.725, 8.953], [1.384, 8.071, 5.293], [1.097, 5.981, 9.156], [3.419, 2.261, 2.166], [4.589, 3.374, 4.847], [10.502, 8.953, 8.09], [6.104, 2.898, 7.788], [6.303, 0.602, 2.246]], "O": [[10.197, 4.915, 8.074], [1.021, 4.251, 3.101], [3.877, 4.381, 3.083], [9.469, 2.474, 8.163], [3.255, 7.439, 8.578], [7.282, 2.759, 9.518], [3.036, 4.715, 5.329], [8.998, 2.645, 3.804], [8.351, 5.424, 9.938], [0.418, 3.636, 5.897], [6.742, 2.37, 5.693], [0.212, 9.71, 1.318], [0.613, 4.355, 10.182], [10.06, 7.823, 6.309], [8.698, 9.706, 7.593], [7.633, 7.159, 4.918], [8.639, 4.735, 5.47], [2.484, 0.637, 1.443], [1.71, 2.116, 9.583], [0.857, 6.17, 4.705], [0.092, 1.52, 2.262], [7.376, 10.555, 10.324], [6.977, 5.065, 1.834], [0.323, 8.5, 3.539], [5.157, 7.996, 3.935], [4.796, 6.523, 1.514], [2.525, 2.128, 4.053], [4.7, 3.621, 0.79], [6.482, 9.073, 6.099], [10.455, 10.592, 9.195], [8.33, 0.314, 2.389], [4.714, 9.225, 9.959], [1.381, 6.416, 7.165], [7.832, 6.994, 7.476], [2.399, 4.327, 8.162], [1.556, 9.324, 7.084], [4.674, 2.608, 9.184], [4.818, 0.96, 0.74], [8.302, 7.714, 2.117], [6.007, 9.3, 1.712], [9.586, 1.639, 10.635], [6.676, 7.53, 10.162], [0.414, 0.635, 4.71], [6.747, 0.927, 7.749], [0.187, 7.694, 9.543], [4.218, 9.87, 6.588], [0.219, 6.313, 1.305], [6.294, 4.488, 4.371], [2.824, 5.738, 10.397], [2.532, 9.563, 4.458], [2.129, 3.386, 1.146], [5.272, 6.814, 6.645], [6.256, 10.508, 4.052], [3.218, 7.435, 5.743], [5.371, 5.632, 9.125], [2.55, 6.907, 3.032], [9.562, 4.173, 1.536], [1.635, 1.387, 7.007], [5.113, 2.032, 3.26], [2.341, 10.208, 9.841], [6.953, 2.313, 1.348], [3.154, 8.673, 1.349], [5.042, 4.268, 6.691], [4.315, 1.596, 5.922], [8.7, 9.491, 4.598], [7.377, 4.527, 7.748]]}}, "run_times": ["melt and quench on the learned potential PET-MAD-S 1.6 (with VASP's single points, to correct its pressure), 6 runs (97 to 102 atoms): 4,498 to 11,721 s each on 4 vCPUs (AMD EPYC).", "r²SCAN+rVV10 relaxation in VASP, 6 runs (97 to 102 atoms): 195 to 548 s each on 16 vCPUs (AMD EPYC).", "r²SCAN response to a field in VASP, 4 runs (97 to 102 atoms): 680 to 2,172 s each on 16 vCPUs (AMD EPYC, Intel Xeon).", "r²SCAN+rVV10 force constants in VASP, 4 runs (97 to 102 atoms): 450 to 761 s each on 16 vCPUs (AMD EPYC, Intel Xeon).", "r²SCAN+rVV10 elastic constants in VASP, 6 runs (97 to 102 atoms): 684 to 2,254 s each on 16 vCPUs (AMD EPYC, Intel Xeon).", "HSE06 levels in VASP, 4 runs (97 to 102 atoms): 152 to 263 s each on 16 vCPUs (AMD EPYC, Intel Xeon).", "r²SCAN optical spectrum in VASP, 4 runs (97 to 102 atoms): 457 to 1,112 s each on 16 vCPUs (AMD EPYC)."]}